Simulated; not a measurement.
{"formula": "TiRuIrIn", "space_group": "F-43m", "property": "relaxed structure and formation energy", "method": {"name": "r²SCAN", "program": "dft", "known_error": "On alloys and other crystals with few anions or none in our tests, it missed measured formation enthalpies by 0.05 eV per atom and volumes by 1.5% on average. Its competing phases and elements may have used one too. Put on one zero, their energies agreed within 0.13 meV per atom in nine of ten, but about one magnetic run in fifty ended in another state."}, "notes": ["A learned potential took the relaxation's first steps, and DFT finished it. No distortion of lower symmetry was looked for, except any that an order of spins or orbitals brings, so the crystal may be unstable against one.", "The values with spin–orbit coupling rest on a further run, with no atom moved. All the others leave it out.", "The hull is built from a list of measured and predicted phases of these elements, in the same method. Most of those were relaxed by a learned potential and then loosely by DFT, which in a few left the potential's cell as it was.", "In our tests the cohesive energies of 22 transition metals missed by 0.4 eV per atom on average, and a compound carries its elements' errors in proportion.", "Our list of phases has no other structure of this formula, so none was compared."], "caution": "Some of these results are doubtful; see the notes after them.", "structure": {"cell": {"a": 6.279}, "sites": [["Ti", "4a", 0, 0, 0], ["Ru", "4c", 0.25, 0.25, 0.25], ["Ir", "4d", 0.75, 0.75, 0.75], ["In", "4b", 0.5, 0.5, 0.5]], "relaxed_in": "r²SCAN", "before_relaxation": {"source": "a calculated one from the Alexandria database", "space_group": "F-43m", "cell": {"a": 6.323}, "sites": [["Ti", "4a", 0, 0, 0], ["Ru", "4c", 0.25, 0.25, 0.25], ["Ir", "4d", 0.75, 0.75, 0.75], ["In", "4b", 0.5, 0.5, 0.5]]}}, "values": {"formation_energy_eV_per_atom": -0.628, "energy_above_hull_meV_per_atom": 0, "cohesive_energy_eV_per_atom": 5.75, "band_gap_eV": 0.0, "states_at_fermi_level_per_eV_per_atom": 0.06, "unenhanced_sommerfeld_coefficient_mJ_per_K2_per_mol_of_atoms": 0.15, "density_g_per_cm3": 12.23, "volume_Å3_per_atom": 15.47, "magnetic_order": "none", "formation_energy_with_spin_orbit_eV_per_atom": -0.619, "band_gap_with_spin_orbit_eV": 0.0, "states_at_fermi_level_with_spin_orbit_per_eV_per_atom": 0.07, "dimensions_of_bonding": 3, "is_polar": false, "nearest_neighbours_Å": {"Ru–In": 2.72, "Ti–Ir": 2.72, "Ti–Ru": 2.72}, "neighbours": {"Ti": "4 Ru at 2.72 Å, 4 Ir at 2.72 Å and 6 In at 3.14 Å", "Ru": "4 In at 2.72 Å, 4 Ti at 2.72 Å and 6 Ir at 3.14 Å", "Ir": "4 Ti at 2.72 Å, 4 In at 2.72 Å and 6 Ru at 3.14 Å", "In": "4 Ru at 2.72 Å, 4 Ir at 2.72 Å and 6 Ti at 3.14 Å"}, "lowest_mixture_of_other_formulas": [{"formula": "RuIn3", "space_group": "P4_2/mnm", "share_of_atoms": 0.333, "formation_energy_eV_per_atom": -0.243, "structure_is_from": "the Materials Project"}, {"formula": "TiIr3", "space_group": "Pm-3m", "share_of_atoms": 0.333, "formation_energy_eV_per_atom": -0.782, "structure_is_from": "the Materials Project"}, {"formula": "TiRu", "space_group": "Pm-3m", "share_of_atoms": 0.333, "formation_energy_eV_per_atom": -0.839, "structure_is_from": "the Materials Project"}], "energy_above_that_mixture_meV_per_atom": -7}, "notes_on_the_results": {"notes": ["The states at the Fermi level are averaged over about 0.1 eV. Its bands overlap so little that this average may be what gives it most of them, so they and the Sommerfeld coefficient are only rough.", "The formation energy is relative to ω-Ti (lower in r²SCAN than its usual form), hcp Ru, fcc Ir and tetragonal In.", "No lower state came from starting with parallel spins.", "It has no gap, as the valence and conduction bands overlap, by at least 0.17 eV.", "With spin–orbit coupling it has no gap, as the valence and conduction bands overlap by at least 0.12 eV. Without it there is none, as they overlap by at least 0.17 eV. The two overlaps come from different k-points, so a change in them needn't all be the coupling's.", "Its bands, in r²SCAN, touch or overlap only slightly, and that functional can close a real gap."]}, "run_times": {"relaxation_and_ground_state": ["The learned potential PET-MAD, first guess at the structure, which DFT may not use (4 atoms): 10 s on 4 vCPUs (Intel Xeon).", "r²SCAN single point, 4 runs (4 atoms): from 5 s (8×8×8 k-mesh, light settings) to 7 s (8×8×8 k-mesh, spin-polarised, light settings) on 4 vCPUs (AMD EPYC), summing to 25 s.", "r²SCAN relaxation, 2 runs (4 atoms): 8 s (9×9×9 k-mesh, 4 steps) and 15 s (15×15×15 k-mesh, 3 steps) on 4 vCPUs (AMD EPYC).", "r²SCAN single point with band energies, 3 runs (4 atoms, 9×9×9 k-mesh): from 7 s (bands at 11 k-points) to 14 s (bands at 376 k-points) on 4 vCPUs (AMD EPYC), summing to 31 s.", "r²SCAN single point with density of states (4 atoms, 13×13×13 k-mesh): 9 s on 4 vCPUs (AMD EPYC).", "r²SCAN+SOC single point with density of states (4 atoms, 13×13×13 k-mesh): 9 s on 16 vCPUs (AMD EPYC).", "r²SCAN+SOC single point with band energies (4 atoms, 13×13×13 k-mesh, bands at 8 k-points): 23 s on 4 vCPUs (AMD EPYC).", "Together these used 10 vCPU-minutes."]}}